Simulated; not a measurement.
{"formula": "NpPS4", "space_group": "I4_1/acd", "property": "a calculation that gave no result", "of": {"calculation": "the phonons' Boltzmann equation", "settings": {"functional": "r2SCAN", "temperature": 300, "grain": 100}}, "method": {"name": "the phonons' Boltzmann equation, for the crystal as relaxed in r²SCAN", "program": "dft"}, "notes": ["The remaining notes are on the crystal's structure and ground state.", "A partly filled 5f shell has several states in r²SCAN, and a calculation can end in one that is up to 0.1 eV per atom above the lowest, with another gap and another ranking of the magnetic orders.", "The ground state's moments on neptunium are the spins alone, without the orbital moments that spin–orbit coupling brings. The real moments on neptunium, and their order, may be quite different, or they may vanish.", "r²SCAN puts the filled 5f levels of neptunium too high and the empty ones too low, so the real gap may be much wider than r²SCAN's.", "With spin–orbit coupling a gap in r²SCAN is usually too narrow, so it needn't be nearer the real one than the gap without.", "r²SCAN can choose the wrong magnetic order, or give one to a crystal that really has none."], "caution": "The crystal's structure or ground state is in some doubt; see the notes after the results.", "structure": {"origin_choice": 2, "cell": {"a": 10.973, "c": 19.308}, "sites": [["Np", "8a", 0, 0.25, 0.375], ["Np", "8b", 0, 0.25, 0.125], ["P", "16e", 0.0369, 0, 0.25], ["S", "32g", 0.0666, 0.0026, 0.8376], ["S", "32g", 0.0922, 0.6146, 0.9976]], "relaxed_in": "r²SCAN", "starting_structure": "a measured one from the Crystallography Open Database"}, "ground_state": {"method": "r²SCAN", "program": "dft", "energy_above_hull_meV_per_atom": 0, "magnetic_order": "antiferromagnetic"}, "notes_on_the_results": {"notes": ["The conductivity isn't settled, since the calculation of too many of the first displaced supercells failed.", "The remaining notes are on the crystal's structure and ground state.", "In its magnetic order, a distortion shifts atoms by up to 0.04 Å, which is averaged out in the structure that is given.", "The ground state's band edges weren't searched for again with spin–orbit coupling, so its gap with that may be too wide."]}, "run_times": {"this_calculation": ["Drawing of randomly displaced supercells: 2 s on 4 vCPUs (AMD EPYC).", "r²SCAN single point, with its SCF unconverged, 4 runs (240 atoms, 2 k-points, spin-polarised): 47 min to 2.3 h each on 32 vCPUs, summing to 6.4 h.", "r²SCAN single point, with its SCF unconverged, 4 runs (144 atoms, 4 k-points, spin-polarised): 45 to 84 min each on 16 vCPUs (AMD EPYC), summing to 4.4 h.", "r²SCAN single point, out of memory, 4 runs (spin-polarised): from 2 s to 4 s (both of those: 240 atoms, 2 k-points) on 32 vCPUs (AMD EPYC), summing to 10 s.", "Together these used 277 vCPU-hours."]}}